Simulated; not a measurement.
{"formula": "Ti6FeCo", "space_group": "I4/mmm", "property": "magnetic moments under pressure", "method": {"name": "r²SCAN, from cells of slightly less and more volume with the shape and atoms relaxed, at 0 K", "program": "dft", "known_error": "In our tests of r²SCAN on three strongly magnetic metals, the net moment's fall with pressure was within 12% of the measured one in two of them, but three times too small in YFe₂, and in 29 crystals whose d ln m/d ln V was 1 or more, another meta-GGA found no magnetic order in half, and typically differed by a factor of two in the rest."}, "notes": ["The remaining notes are on the crystal's structure and ground state.", "r²SCAN puts the magnetic metals Cr, Fe and Co too low in energy beside many of their compounds, so one that has been made can seem unstable, most of all where that element is among its competing phases.", "r²SCAN can give a metal moments that are too large, or that the real one lacks, and can choose the wrong order."], "structure": {"cell": {"a": 4.25, "c": 13.468}, "sites": [["Ti", "4e", 0, 0, 0.249], ["Ti", "8g", 0, 0.5, 0.1086], ["Fe", "2a", 0, 0, 0], ["Co", "2b", 0, 0, 0.5]], "relaxed_in": "r²SCAN", "starting_structure": "a calculated one from the Alexandria database"}, "values": {"log_moment_slope_with_log_volume": 4.43, "hydrostatic_bulk_modulus_GPa": 121}, "ground_state": {"method": "r²SCAN", "program": "dft", "energy_above_hull_meV_per_atom": 48, "magnetic_order": "ferrimagnetic"}, "notes_on_the_results": {"notes": ["With 2% less and more volume (steps of 0.02 in ln V), and the shape and atoms relaxed, in the same magnetic order, the pressure changes by +2.50 and −2.35 GPa, which is a bulk modulus of 121 GPa. Each 1% of volume changes a by 0.33% and c by 0.34%.", "The integral of the spin density's size, which is 0.66 μB per atom, changes by −9.40% when squeezed and by +8.33% when stretched, so d ln m/d ln V is 4.43. The net moment changes by +0.178 and −0.139 μB per formula unit."]}, "run_times": {"this_property": ["r²SCAN relaxation in a fixed cell, 5 runs (8 atoms, 800 k-points, spin-polarised): from 17 s (2 steps) to 42 s (3 steps) on 16 vCPUs (Intel Xeon), summing to 2.5 min."]}}